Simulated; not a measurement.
{"formula": "Ca3Pd2Ga4", "space_group": "C2/m", "property": "orbital make-up of the electronic states", "method": {"name": "r²SCAN, with Löwdin's projections of the states", "program": "our DFT code", "known_error": "In our tests on 61 crystals, our DFT code and VASP agreed within 0.05 eV on a centre and 1 point on a share nine times in ten, but another choice of orbitals often changes a share by 10 to 60% of itself, and typically moves a centre by 0.1 eV, or by 0.3 for an early metal's d and 0.7 for a metal's p."}, "notes": ["Our DFT code projects the states on free atoms' orbitals, made orthogonal by Löwdin's method, and our own script averages over energy, so counts and shares are approximate.", "A shell's centre is the mean energy of the middle 80% of its filled states, over all its element's atoms, and its marks are the means around their 10% and 90% points. Its count includes its share of the bonds, so a formally empty shell has one too.", "Energies are from the Fermi level, and states are counted down to −12 eV, or −17 for Ga 4s and Ga 4p. A shell may have gaps between its marks, so its centre is a mean and needn't be a level. Weight in a distant band can pull a mark far out, and the centre too.", "Densities of states are of both spins, and are converged to about 5%, except beside narrow peaks and in dips. Those at the Fermi level are averaged over about 0.1 eV, so beside a steep edge they take in its tail.", "The rest of the states lies in shells that aren't named, such as most elements' outer s, or in no orbital, as between the atoms. Most metals' empty p shells aren't projected on, so their neighbours' counts and shares take in part of that weight.", "The empty d shell of Ca is projected on for the shares, and not for the counts.", "The d shell of Ca is wide enough to take in part of the neighbours' states, so its weight at the Fermi level can be too high."], "structure": {"cell": {"a": 10.842, "b": 4.353, "c": 8.537, "beta": 105.87}, "sites": [["Ca", "2a", 0, 0, 0], ["Ca", "4i", 0.3785, 0, 0.3052], ["Pd", "4i", 0.3176, 0, 0.6531], ["Ga", "4i", 0.103, 0, 0.4231], ["Ga", "4i", 0.2723, 0, 0.9288]], "relaxed_in": "r²SCAN", "starting_structure": "a calculated one from the Alexandria database"}, "values": {"filled_shells": {"Pd 4d": {"electrons_per_atom": 9.4, "centre_eV": -3.33, "lower_mark_eV": -4.4, "upper_mark_eV": -2.2}, "Ga 4s": {"electrons_per_atom": 1.4, "centre_eV": -6.25, "lower_mark_eV": -8.1, "upper_mark_eV": -1.9}, "Ga 4p": {"electrons_per_atom": 2.6, "centre_eV": -2.17, "lower_mark_eV": -5.4, "upper_mark_eV": -0.3}}, "states_at_the_fermi_level_per_eV_per_atom": 0.46, "mean_states_per_eV_per_atom_in_ranges_from_the_fermi_level": {"−1.5 to 0 eV": 0.49, "−0.3 to 0 eV": 0.5, "0 to 0.3 eV": 0.43, "0 to 1.5 eV": 0.44}, "shares_at_the_fermi_level_percent": {"Ga 4p": 54, "Ca 3d": 24, "Pd 4d": 10, "Ga 4s": 4, "the rest": 7}, "states_at_the_fermi_level_per_eV_per_atom_of_its_element": {"Ca 3d": 0.34, "Pd 4d": 0.21, "Ga 4s": 0.045, "Ga 4p": 0.57}}, "ground_state": {"method": "r²SCAN", "program": "our DFT code", "energy_above_hull_meV_per_atom": 36, "magnetic_order": "none"}, "notes_on_the_results": {"notes": ["Within 1.5 eV of the Fermi level the density of states, per eV and atom and averaged over about 0.1 eV, is highest (0.64) at −0.85 eV. Within 1.5 eV of the Fermi level it is lowest (0.37) at −1.20 eV."]}, "run_times": {"this_property": ["Our DFT code, r²SCAN single point with density of states, 2 runs (9 atoms, 405 k-points, 2,048-point k-mesh for the density of states): 40 to 44 s each on 16 vCPUs (AMD EPYC).", "Of these, the runs added for the analysis of the shells (methods run: r²SCAN) used 12 vCPU-minutes.", "Of these, the runs added for the analysis of the Fermi level (methods run: r²SCAN) used 11 vCPU-minutes.", "A calculation may also rest on runs that weren't added for it."]}}